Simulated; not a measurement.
{"formula": "Ga4SnSe7", "space_group": "Pc", "property": "the band gap as a Kohn–Sham gap plus an explicit derivative discontinuity", "method": {"name": "the GLLB-SC potential, starting from the crystal as relaxed in r²SCAN+rVV10", "program": "GPAW 26.7.0", "run_in": "GLLB-SC", "in_general": "Kuisma and colleagues' potential (2010) models exact exchange, and jumps when an electron is added. It runs self-consistently on the ground state's structure, in any antiferromagnetic order, without spin–orbit coupling. Against measured gaps (Tran and Blaha's list, 2017), at measured cells, ours err by 0.35 eV without bias for 29 common s–p semiconductors. They average 0.8 eV too high for 19 wide-gap insulators, and 0.9 too low for four copper(I) compounds. GPAW gives the levels and the discontinuity, and our own scripts find the band edges. Any check in JDFTx uses pseudopotentials from an atomic solver of our own, since it can't read GPAW's files."}, "values": {"band_gap_in_GLLB-SC_in_eV": 2.83, "excess_of_the_least_direct_gap_over_the_band_gap_in_GLLB-SC_in_eV": 0.1}, "structure": {"cell": {"a": 7.592, "b": 6.676, "c": 13.044, "beta": 106.78}, "sites": [["Ga", "2a", 0, 0.0614, 0], ["Ga", "2a", 0.2489, 0.4238, 0.5076], ["Ga", "2a", 0.3726, 0.2476, 0.2429], ["Ga", "2a", 0.5031, 0.073, 0.0028], ["Sn", "2a", 0.847, 0.3685, 0.1936], ["Se", "2a", 0.0909, 0.0583, 0.194], ["Se", "2a", 0.2115, 0.2444, 0.9232], ["Se", "2a", 0.3727, 0.413, 0.695], ["Se", "2a", 0.487, 0.2683, 0.4393], ["Se", "2a", 0.6096, 0.0537, 0.1965], ["Se", "2a", 0.7293, 0.2676, 0.9535], ["Se", "2a", 0.9539, 0.2745, 0.4344]], "relaxed_in": "r²SCAN+rVV10", "starting_structure": "a measured one from the Crystallography Open Database"}, "notes_on_the_results": {"notes": ["Band gap in GLLB-SC, by GPAW, on the structure that r²SCAN+rVV10 gave: 2.83 eV, indirect, from the zone-boundary point k = (0.5, 0, 0) to Γ. The least direct gap is 2.93 eV, at Γ. Here k is in the reciprocal axes of the conventional cell.", "The Kohn–Sham levels lie 2.06 eV apart, and the derivative discontinuity raises the empty ones by 0.77 eV.", "Band gap in r²SCAN+rVV10 itself, by our DFT code in the ground state: 2.14 eV, indirect, from the zone-boundary point k = (0.5, 0, 0) to Γ."]}, "run_times": {"this_calculation": ["GPAW, GLLB-SC ground state and band-edge search (24 atoms, 18 k-points): 17 min on 16 vCPUs (AMD EPYC)."]}}